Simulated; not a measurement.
{"material": "GaN with Mg on 8.33% of the cation sites and Zr on 8.33% of the cation sites, as a (0001) film at -2% biaxial strain", "wanted": "its permittivity, stiffness and piezoelectric constants", "series": ["GaN with 4 Mg on cation sites and 4 X on cation sites, in a cell of 48 formula units, as a film at -2% strain: the element X changes", "GaN with 4 Mg on cation sites and 4 Zr on cation sites, in a cell of 48 formula units, as a film: the strain changes", "GaN with 4 X on cation sites and 4 Zr on cation sites, in a cell of 48 formula units, as a film at -2% strain: the element X changes", "GaN with n Mg on cation sites and n Zr on cation sites, in a cell of 48 formula units, as a film at -2% strain: the number n changes"], "method": "Plane-wave PAW DFT in our DFT code, at 0 K, in a neutral periodic cell of 48 formula units, Ga40Mg4Zr4N48, with a smooth cutoff centred at 570 eV (510 in HSE06). Structures were searched with the learned potential PET-MAD, and relaxed on the forces of r²SCAN+rVV10. The cations are in one fixed quasi-random arrangement. The film is a bulk cell with no surfaces, whose plane is held at this strain from the same composition's stress-free wurtzite phase (positive is tensile). Its height is free. Values in r²SCAN, PBEsol and LDA are each relaxed again in that functional, on its own lattice. Gaps are between the last filled and the first empty level on four k-points that include Γ, after a search for lower electronic states, and HSE06's are on the r²SCAN+rVV10 structures. Optical permittivities and Born charges are by perturbation theory, on k-points that our DFT code refines. The ions' harmonic response, the stiffness and the Berry phases are by finite differences on a shifted 2×2×2 k-mesh.", "definitions": "Permittivities are relative and at fixed strain, stiffnesses are at fixed field, and piezoelectric constants are the proper ones. All are those of one domain, with no part from moving walls, hopping defects or a change of phase. Axis 3 is c, from a cation to the anion that it bonds along c, and the tensors are averaged about it. d33f = e33/C33 and e31f = e31 − e33·C13/C33 are a clamped film's, kt² = e33²/(e33² + ε₀·ε33·C33), and the sound speed is the longitudinal one at open circuit. Stiffnesses are the slopes of the stress in the strained state, and C13 is that of σ3. The effective polar frequency is that at which one vibration with all the Born charges' strength would give the ions' part of the permittivity. The shifts are means along axis 3, for a field or a strain along it, and linearity is tested only there. Coordinations are Hoppe's effective ones.", "known_errors": ["Mean errors of r²SCAN+rVV10 against measurements at room temperature, with marks that were set beforehand: undoped wurtzites' stiffness, 5% on 15 values (mark 10%); undoped wurtzites' piezoelectric constants, 17% on 6 values (mark 20%); undoped wurtzites' static permittivity, 8% on 5 values (mark 15%); d33 in wurtzite alloys other than AlScN, 57% on 4 values (mark 30%), which misses; their gain in d33, 37% on 6 changes with doping (mark 50%); wurtzites' optical permittivity, 12% on 11 values (mark 10%) and 37% on 5 changes with doping (mark 50%), which misses.", "For GaN alone, the sizes were off by these amounts: static permittivity +0 to +1% (2 values); stiffness −2 to +5% (5 values); optical permittivity +1% (1 value).", "Most alloys' measured values are films' or resonators', and laboratories differ by up to about half, so that error may not all be the method's. Strained films, GaN's piezoelectric constants and hosts other than AlN, GaN and ZnO weren't checked against measurements.", "Against denser k-meshes, in three alloys, the semilocal permittivities, stiffnesses and e33 moved by 0.2% at most, and the shears' e by under 2%.", "In 8 polar cells VASP, along our DFT code's patterns of shifts, differed on average by 12.6% in the ions' part of ε33, 1.2% in e33 and 0.3% in C33.", "In 12 nitride alloys, the standard deviation between two or three quasi-random arrangements was 0 to 8% in e33, 1 to 12% in d33f and 0 to 5% in ε33."], "phases": {"wurtzite": {"static_permittivity_33": {"r²SCAN+rVV10": 11.7, "r²SCAN": 11.79, "PBEsol": 12.46, "LDA": 12.03}, "static_permittivity_11": {"r²SCAN+rVV10": 9.74, "r²SCAN": 9.78, "PBEsol": 10.33, "LDA": 10.0}, "optical_permittivity_33": {"r²SCAN+rVV10": 5.79, "r²SCAN": 5.77, "PBEsol": 6.31, "LDA": 6.16}, "optical_permittivity_11": {"r²SCAN+rVV10": 5.5, "r²SCAN": 5.48, "PBEsol": 5.98, "LDA": 5.84}, "e33_C_per_m2": {"r²SCAN+rVV10": 0.92, "r²SCAN": 0.85, "PBEsol": 0.9, "LDA": 0.99}, "e31_C_per_m2": {"r²SCAN+rVV10": -0.67, "r²SCAN": -0.64, "PBEsol": -0.66, "LDA": -0.69}, "e15_C_per_m2": {"r²SCAN+rVV10": -0.43, "r²SCAN": -0.41, "PBEsol": -0.42, "LDA": -0.45}, "d33f_pm_per_V": {"r²SCAN+rVV10": 2.55, "r²SCAN": 2.38, "PBEsol": 2.65, "LDA": 2.72}, "e31f_C_per_m2": {"r²SCAN+rVV10": -0.96, "r²SCAN": -0.9, "PBEsol": -0.95, "LDA": -1.02}, "thickness_coupling_kt2_percent": {"r²SCAN+rVV10": 2.2, "r²SCAN": 1.9, "PBEsol": 2.1, "LDA": 2.5}, "C33_GPa": {"r²SCAN+rVV10": 362, "r²SCAN": 358, "PBEsol": 341, "LDA": 364}, "C11_GPa": {"r²SCAN+rVV10": 347, "r²SCAN": 345, "PBEsol": 327, "LDA": 346}, "C12_GPa": {"r²SCAN+rVV10": 161, "r²SCAN": 157, "PBEsol": 153, "LDA": 164}, "C13_GPa": {"r²SCAN+rVV10": 116, "r²SCAN": 112, "PBEsol": 111, "LDA": 120}, "C44_GPa": {"r²SCAN+rVV10": 77, "r²SCAN": 78, "PBEsol": 73, "LDA": 76}, "sound_speed_along_c_km_per_s": {"r²SCAN+rVV10": 7.9, "r²SCAN": 7.86, "PBEsol": 7.68, "LDA": 7.84}, "gap_eV": {"r²SCAN+rVV10": 2.32, "r²SCAN": 2.33, "PBEsol": 1.85, "LDA": 2.03, "HSE06": 3.17}, "lattice_constants_A": {"r²SCAN+rVV10": [3.168, 5.261], "r²SCAN": [3.174, 5.271], "PBEsol": [3.172, 5.271], "LDA": [3.143, 5.225]}, "what_explains_them_in_r²SCAN+rVV10": {"c_over_a": 1.661, "mean_u": 0.3743, "least_and_most_buckling_of_a_column_A": [0.51, 0.71], "volume_per_cation_site_A3": 22.86, "density_g_per_cm3": 5.938, "by_element": {"Ga": {"coordination": 4.0, "bond_A": 1.932, "bader_charge_e": 1.66, "born_charge_11_33_e": [2.63, 2.79], "shift_against_N_pm_per_MV_per_cm": 0.24, "shift_against_N_pm_per_percent_of_strain": 0.73}, "Mg": {"coordination": 4.0, "bond_A": 2.033, "bader_charge_e": 1.69, "born_charge_11_33_e": [1.87, 2.07], "shift_against_N_pm_per_MV_per_cm": 0.22, "shift_against_N_pm_per_percent_of_strain": 1.01}, "Zr": {"coordination": 4.0, "bond_A": 2.045, "bader_charge_e": 2.28, "born_charge_11_33_e": [3.89, 4.17], "shift_against_N_pm_per_MV_per_cm": 0.41, "shift_against_N_pm_per_percent_of_strain": 2.44}, "N": {"coordination": 3.9, "bond_A": 1.948, "bader_charge_e": -1.72, "born_charge_11_33_e": [-2.67, -2.84]}}, "mean_stress_in_the_plane_GPa": -8.2, "effective_polar_frequency_11_33_per_cm": [564, 508], "ions'_part_of_the_permittivity_33": {"linear": 5.92, "between fields of ±1 MV/cm": 5.92}, "with_the_ions_clamped": {"e33_C_per_m2": -0.93, "C33_GPa": 450}, "ions'_part_of_e33_C_per_m2": {"linear": 1.86, "between strains of ±0.5%": 1.86}}}}, "changes": {"from": "GaN with Mg on 8.33% of the cation sites and Zr on 8.33% of the cation sites, as a (0001) film at 0% biaxial strain", "the wurtzite phase's static permittivity along c": {"r²SCAN+rVV10": -0.61, "r²SCAN": -0.61, "PBEsol": -0.69, "LDA": -0.65, "methods_agree_on_the_sign": "yes"}, "the wurtzite phase's e33, in C/m²": {"r²SCAN+rVV10": -0.33, "r²SCAN": -0.33, "PBEsol": -0.34, "LDA": -0.32, "methods_agree_on_the_sign": "yes"}, "the wurtzite phase's d33 with its plane clamped, in pm/V": {"r²SCAN+rVV10": -1.34, "r²SCAN": -1.33, "PBEsol": -1.44, "LDA": -1.34, "methods_agree_on_the_sign": "yes"}, "the wurtzite phase's thickness coupling kt², in %": {"r²SCAN+rVV10": -2.1, "r²SCAN": -1.9, "PBEsol": -2.1, "LDA": -2.0, "methods_agree_on_the_sign": "yes"}, "the wurtzite phase's C33, in GPa": {"r²SCAN+rVV10": 40, "r²SCAN": 39, "PBEsol": 38, "LDA": 40, "methods_agree_on_the_sign": "yes"}}, "r²SCAN+rVV10_structure_of_the_wurtzite_phase": {"cell_A": [[9.503, 0.0, 0.0], [0.0, 10.973, 0.0], [0.0, 0.0, 10.522]], "fractional_positions": {"Ga": "0.9986 0.9996 0.9973; 0.1664 0.2468 0.9977; 0.0019 0.1621 0.2508; 0.1650 0.4084 0.2494; 0.9999 0.9987 0.5012; 0.1651 0.2440 0.5018; 0.0000 0.1655 0.7495; 0.1662 0.4133 0.7513; 0.0040 0.5018 0.9943; 0.1611 0.7550 0.9941; 0.0006 0.6716 0.2541; 0.1634 0.9246 0.2521; 0.9974 0.5007 0.5078; 0.1620 0.7581 0.5046; 0.0014 0.6683 0.7482; 0.1667 0.9189 0.7490; 0.3338 0.9999 0.9969; 0.5017 0.2482 0.9983; 0.3323 0.1671 0.2501; 0.5009 0.4046 0.2499; 0.5017 0.2424 0.5024; 0.3349 0.1636 0.7492; 0.3332 0.4939 0.9987; 0.4999 0.7551 0.9890; 0.5006 0.9287 0.2540; 0.5019 0.7582 0.5092; 0.4981 0.9191 0.7494; 0.8318 0.2460 0.9924; 0.6660 0.1598 0.2520; 0.6681 0.9982 0.5018; 0.8334 0.2453 0.5062; 0.6646 0.1657 0.7495; 0.8337 0.4164 0.7524; 0.6635 0.4991 0.9905; 0.8369 0.7533 0.9923; 0.8354 0.9231 0.2520; 0.6709 0.4984 0.5122; 0.8364 0.7526 0.5069; 0.6677 0.6686 0.7488; 0.8348 0.9180 0.7506", "Mg": "0.3330 0.0021 0.5000; 0.5004 0.4119 0.7532; 0.3314 0.6686 0.7587; 0.6668 0.0003 0.9974", "Zr": "0.3272 0.6706 0.2325; 0.3331 0.4977 0.4997; 0.8374 0.4120 0.2485; 0.6687 0.6742 0.2520", "N": "0.9991 0.0018 0.1842; 0.1634 0.2471 0.1843; 0.9978 0.1654 0.4361; 0.1532 0.4116 0.4339; 0.9992 0.0018 0.6855; 0.1657 0.2482 0.6870; 0.0003 0.1662 0.9352; 0.1662 0.4138 0.9378; 0.0102 0.5068 0.1831; 0.1519 0.7610 0.1821; 0.9991 0.6645 0.4383; 0.1589 0.9161 0.4327; 0.0005 0.4994 0.6908; 0.1603 0.7544 0.6859; 0.0006 0.6656 0.9344; 0.1654 0.9191 0.9366; 0.3315 0.0016 0.1862; 0.5027 0.2436 0.1862; 0.3325 0.1767 0.4316; 0.5145 0.4118 0.4348; 0.3313 0.9995 0.6924; 0.4997 0.2415 0.6830; 0.3332 0.1675 0.9376; 0.4985 0.4155 0.9466; 0.3336 0.4865 0.1928; 0.5019 0.7642 0.1794; 0.3333 0.6770 0.4320; 0.5076 0.9149 0.4350; 0.3259 0.4970 0.6869; 0.5052 0.7526 0.6892; 0.3300 0.6643 0.9617; 0.4933 0.9158 0.9328; 0.6690 0.9986 0.1920; 0.8338 0.2399 0.1820; 0.6701 0.1651 0.4372; 0.8343 0.4149 0.4445; 0.6691 0.9994 0.6867; 0.8341 0.2505 0.6892; 0.6661 0.1733 0.9320; 0.8357 0.4174 0.9420; 0.6601 0.4987 0.1827; 0.8426 0.7558 0.1821; 0.6682 0.6650 0.4471; 0.8345 0.9149 0.4375; 0.6734 0.5028 0.6919; 0.8351 0.7509 0.6890; 0.6679 0.6674 0.9390; 0.8404 0.9144 0.9328"}}, "run_times": ["one phase's search with PET-MAD, and its r²SCAN+rVV10 relaxations in our DFT code, 2 runs (96 atoms): 169 to 223 s each on 8 vCPUs (AMD EPYC).", "one phase's r²SCAN+rVV10 relaxations in our DFT code as a clamped film, with starts and steps from PET-MAD (96 atoms): 163 s on 8 vCPUs (Intel Xeon).", "r²SCAN+rVV10 relaxations and responses to fields and strains, for 1 phase, in our DFT code (96 atoms): 2,400 s on 16 vCPUs (AMD EPYC).", "the phases relaxed again in r²SCAN, in our DFT code, with steps from PET-MAD (96 atoms): 68 s on 8 vCPUs (AMD EPYC).", "r²SCAN relaxations and responses to fields and strains, for 1 phase, in our DFT code (96 atoms): 2,017 s on 16 vCPUs (AMD EPYC).", "the phases relaxed again in PBEsol, in our DFT code, with steps from PET-MAD (96 atoms): 124 s on 8 vCPUs (Intel Xeon).", "PBEsol relaxations and responses to fields and strains, for 1 phase, in our DFT code (96 atoms): 1,438 s on 16 vCPUs (AMD EPYC).", "the phases relaxed again in LDA, in our DFT code, with steps from PET-MAD (96 atoms): 195 s on 8 vCPUs (Intel Xeon).", "LDA relaxations and responses to fields and strains, for 1 phase, in our DFT code (96 atoms): 993 s on 16 vCPUs (AMD EPYC).", "HSE06 single points in our DFT code, with a search for lower electronic states (96 atoms): 12 s on one H100."]}